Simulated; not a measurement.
{"formula": "Ti6FeAs2", "space_group": "P-62m", "property": "magnetic ground state among collinear orders", "method": {"name": "r²SCAN", "program": "dft", "known_error": "On metals of V to Ni other than oxides and halides in our tests, it told rightly whether a magnet has a net moment or is an antiferromagnet in 82 of 96, made strong magnets' net moments 14% too large on average, and gave moments to 13 of 22 that have no magnetic order. Its competing phases and elements may have used any of our builds. Put on one zero, their energies agreed within 0.13 meV per atom in nine of ten, but about one magnetic run in fifty ended in another state."}, "notes": ["The moments are spins alone, and a site's is that within a sphere whose radius is about 0.4 of its atom's shortest bond.", "A label such as Ti1 counts that element's sites, in the structure's order.", "r²SCAN puts the magnetic metals Cr, Fe and Co too low in energy beside many of their compounds, so one that has been made can seem unstable, most of all where that element is among its competing phases.", "Plain r²SCAN's moments in the antiferromagnetic metals that we tested were about right where the measured ones are large, but 1 to 2 μB too high where those are about 2 μB or less. Plain r²SCAN also gives moments, small or large, to many metals that have no magnetic order."], "caution": "Some of these results are doubtful; see the notes after them.", "structure": {"cell": {"a": 6.968, "c": 3.323}, "sites": [["Ti", "3f", 0.4088, 0, 0], ["Ti", "3g", 0.752, 0, 0.5], ["Fe", "1a", 0, 0, 0], ["As", "2d", "1/3", "2/3", 0.5]], "relaxed_in": "r²SCAN", "starting_structure": "a calculated one from the Open Quantum Materials Database"}, "values": {"magnetic_order": "antiferromagnetic", "kind_of_order_is_decided_in_this_method": false, "net_moment_μB_per_formula_unit": 0.0, "site_moments_μB": {"Ti1": [0.44, -0.44, 0.34, -0.34], "Fe": [0.78, -0.78]}, "list_of_orders": [{"order": "parallel spins (no moment on Ti and 1.2 μB on Fe)", "energy_meV_per_magnetic_atom": 0}, {"order": "the ground state's order (spins opposed in all of the Ti1–Ti1 pairs at 3.31 Å, all of the Fe–Fe pairs at 3.31 Å, 2/3 of the Ti1–Ti1 pairs at 3.67 Å and 2/3 of the Fe–Fe pairs at 6.98 Å)", "energy_meV_per_magnetic_atom": 1.9}, {"order": "spins opposed in none of the Fe–Fe pairs at 3.31 Å and 2/3 at 6.98 Å (no moment on Ti and 1.1 μB on Fe)", "energy_meV_per_magnetic_atom": 2.6}]}, "ground_state": {"method": "r²SCAN", "program": "dft", "energy_above_hull_meV_per_atom": 44}, "notes_on_the_results": {"notes": ["By their coarse meshes of k-points, the list's energies can be several meV off.", "The magnetic order is undecided, since the lowest states are too close to rank with confidence. One of them has a net moment of 0.6 μB per formula unit, and the values are for another. Spins are parallel out to 2.85 Å, and opposed in all of the Fe–Fe pairs at 3.32 Å and in all of the Ti1–Ti1 pairs at 3.32 Å. That leaves out the Ti atoms with smaller moments. The spins form alternating (101) layers, 2.9 Å apart.", "This is the lowest state found from 12 collinear starts. The list's distances and energies, per magnetic atom, are from rougher runs with fewer k-points, on the structure relaxed from parallel spins. With the two compared states relaxed and with the full k-points, this state lies 0.8 meV per magnetic atom below parallel spins. The list leaves out further states, from +7.3 up. The atoms that count as magnetic here are 1/6 of the Ti and all of the Fe."]}}